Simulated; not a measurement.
{"formula": "Bi3InS6", "space_group": "Cmc2_1", "property": "phonon spectrum", "method": {"name": "harmonic phonons by finite displacements in r²SCAN+rVV10", "program": "The DFT code for the forces and phonopy 4.13 for the interpolation, with our own scripts for the force constants and sums", "known_error": "In our tests of r²SCAN on insulators without moments, the highest optical frequency at Γ, without any longitudinal shift, was typically 1.3% from the measured one (91 crystals) and the entropy at 298 K 1.2% (62), with nine in ten within about 6 and 4%, but one soft polar mode was 30% too low."}, "notes": ["The force constants are from frozen waves at 6 distinct wavevectors, on a superlattice that is at least 13 Å across.", "The LO–TO splitting is from Born charges and ε∞ found by perturbation theory with r²SCAN.", "The optical frequencies at Γ are without the shift of the longitudinal modes.", "The sums over the modes are given whether or not the crystal survives to each temperature, and leave out anharmonicity and thermal expansion.", "An instability between the calculated wavevectors could be missed, as could a weak one to a uniform strain.", "The Debye temperature is that of a Debye spectrum with the same mean frequency, and can lie far from the usual one, which rests on the sound waves.", "The dispersion's lines are in the reciprocal axes of the conventional cell, and run from Γ up to the wave that doubles the primitive cell. A point with * is interpolated, which is least sure for the lowest branches, and can make a real mode imaginary. At ζ = 0 the longitudinal modes have their shift for that direction.", "Wavevectors q are in the reciprocal axes of the conventional cell. After ≡ comes the shortest equivalent one.", "The vibrations are calculated without spin–orbit coupling, which can shift them with such heavy atoms.", "The remaining notes are on the crystal's structure and ground state.", "Without spin–orbit coupling, the gap in r²SCAN+rVV10 of a compound of Pb, Bi or Po can be far wider than the real one, as it is in PbTe and Bi₂Te₃.", "With spin–orbit coupling a gap in r²SCAN+rVV10 is usually too narrow, so it needn't be nearer the real one than the gap without."], "values": {"has_imaginary_modes": false, "highest_frequency_cm-1": 348, "optical_frequencies_at_gamma_cm-1": [22, 25, 28, 33, 35, 42, 53, 53, 54, 60, 60, 68, 75, 78, 82, 84, 87, 100, 104, 114, 116, 121, 126, 130, 141, 146, 147, 152, 154, 159, 162, 166, 166, 169, 183, 190, 191, 196, 203, 208, 211, 214, 221, 229, 246, 249, 278, 280, 290, 291, 295, 296, 298, 309, 316, 335, 337], "highest_longitudinal_frequency_at_gamma_cm-1": 348, "frequencies_at_zone_boundary_cm-1": {"q = (1, 0, 1/2)": [8, 8, 27, 27, 37, 37, 46, 46, 46, 46, 59, 59, 72, 72, 75, 75, 92, 92, 93, 93, 102, 102, 105, 105, 112, 112, 146, 146, 150, 150, 157, 157, 172, 172, 177, 177, 183, 183, 186, 186, 197, 197, 207, 207, 230, 230, 238, 238, 266, 266, 279, 279, 293, 293, 303, 303, 317, 317, 333, 333], "q = (1, 0, 0) ≡ (0, 1, 0)": [18, 27, 31, 31, 33, 39, 43, 47, 47, 50, 51, 56, 71, 71, 76, 79, 84, 85, 86, 101, 103, 104, 105, 105, 111, 135, 136, 140, 146, 147, 154, 163, 164, 170, 175, 179, 181, 187, 188, 189, 203, 205, 212, 219, 221, 229, 235, 247, 249, 271, 278, 287, 297, 297, 301, 303, 316, 319, 332, 335], "q = (1/2, 1/2, 1/2)": [20, 20, 37, 37, 41, 41, 45, 45, 49, 49, 53, 53, 67, 67, 76, 76, 90, 90, 96, 96, 100, 100, 106, 106, 120, 120, 137, 137, 149, 149, 156, 156, 165, 165, 178, 178, 182, 182, 189, 189, 198, 198, 209, 209, 231, 231, 240, 240, 263, 263, 284, 284, 292, 292, 300, 300, 317, 317, 334, 334], "q = (1/2, 1/2, 0)": [25, 27, 28, 30, 33, 38, 39, 41, 47, 50, 53, 56, 61, 64, 68, 72, 73, 80, 84, 102, 105, 110, 112, 119, 125, 127, 139, 140, 152, 154, 157, 161, 162, 167, 172, 175, 181, 184, 186, 191, 202, 204, 209, 215, 222, 225, 237, 246, 252, 275, 278, 290, 294, 297, 300, 306, 316, 317, 335, 335], "q = (0, 0, 1/2)": [30, 30, 35, 35, 42, 42, 44, 44, 45, 45, 56, 56, 64, 64, 69, 69, 90, 90, 94, 94, 97, 97, 109, 109, 114, 114, 134, 134, 147, 147, 159, 159, 164, 164, 174, 174, 186, 186, 193, 193, 194, 194, 217, 217, 227, 227, 243, 243, 264, 264, 286, 286, 292, 292, 294, 294, 318, 318, 337, 337]}, "dispersion_cm-1": {"(ζ, 0, 0)": {"ζ = 0": [0, 0, 0, 22, 28, 28, 33, 35, 41, 53, 53, 56, 60, 68, 75, 78, 79, 82, 84, 87, 104, 106, 116, 121, 126, 130, 141, 146, 147, 151, 152, 154, 162, 166, 166, 169, 183, 190, 191, 196, 203, 208, 211, 214, 216, 221, 242, 249, 250, 278, 280, 290, 291, 295, 296, 309, 316, 318, 335, 337], "ζ = 1/2*": [17, 23, 24, 30, 31, 36, 40, 47, 49, 52, 53, 54, 63, 63, 70, 73, 81, 83, 87, 96, 100, 109, 118, 119, 120, 132, 139, 142, 148, 156, 157, 161, 166, 166, 175, 176, 181, 182, 185, 195, 197, 202, 212, 212, 218, 227, 242, 243, 251, 275, 278, 291, 293, 297, 299, 307, 316, 318, 333, 336], "ζ = 1": [18, 27, 31, 31, 33, 39, 43, 47, 47, 50, 51, 56, 71, 71, 76, 79, 84, 85, 86, 101, 103, 104, 105, 105, 111, 135, 136, 140, 146, 147, 154, 163, 164, 170, 175, 179, 181, 187, 188, 189, 203, 205, 212, 219, 221, 229, 235, 247, 249, 271, 278, 287, 297, 297, 301, 303, 316, 319, 332, 335]}, "(0, ζ, 0)": {"ζ = 0": [0, 0, 0, 22, 25, 33, 35, 38, 41, 53, 54, 56, 60, 60, 68, 77, 81, 84, 85, 87, 100, 104, 114, 116, 121, 130, 132, 141, 147, 152, 153, 159, 162, 166, 166, 168, 181, 190, 191, 196, 203, 208, 211, 214, 221, 229, 233, 246, 254, 278, 280, 290, 291, 295, 298, 308, 309, 317, 335, 337], "ζ = 1/2*": [12, 20, 23, 34, 35, 35, 38, 42, 49, 49, 53, 55, 56, 66, 75, 76, 80, 84, 84, 97, 103, 103, 111, 115, 121, 124, 136, 141, 146, 153, 154, 156, 165, 167, 169, 169, 182, 189, 190, 191, 202, 207, 211, 217, 221, 230, 233, 247, 252, 275, 278, 288, 296, 296, 299, 305, 314, 317, 335, 336], "ζ = 1": [18, 27, 31, 31, 33, 39, 43, 47, 47, 50, 51, 56, 71, 71, 76, 79, 84, 85, 86, 101, 103, 104, 105, 105, 111, 135, 136, 140, 146, 147, 154, 163, 164, 170, 175, 179, 181, 187, 188, 189, 203, 205, 212, 219, 221, 229, 235, 247, 249, 271, 278, 287, 297, 297, 301, 303, 316, 319, 332, 335]}, "(0, 0, ζ)": {"ζ = 0": [0, 0, 0, 22, 25, 28, 33, 39, 45, 53, 53, 54, 60, 60, 68, 75, 78, 82, 84, 95, 100, 104, 114, 116, 121, 126, 134, 146, 147, 147, 152, 154, 159, 162, 166, 169, 183, 190, 191, 196, 201, 206, 208, 214, 221, 229, 242, 246, 249, 280, 288, 291, 291, 295, 296, 298, 312, 316, 335, 348], "ζ = 1/4*": [20, 22, 28, 32, 35, 39, 39, 43, 50, 52, 53, 54, 61, 64, 66, 68, 83, 83, 87, 97, 98, 104, 110, 120, 121, 124, 130, 135, 141, 151, 154, 156, 159, 168, 175, 175, 180, 183, 191, 195, 197, 199, 214, 219, 219, 231, 241, 247, 250, 277, 287, 289, 290, 293, 295, 297, 315, 318, 335, 344], "ζ = 1/2": [30, 30, 35, 35, 42, 42, 44, 44, 45, 45, 56, 56, 64, 64, 69, 69, 90, 90, 94, 94, 97, 97, 109, 109, 114, 114, 134, 134, 147, 147, 159, 159, 164, 164, 174, 174, 186, 186, 193, 193, 194, 194, 217, 217, 227, 227, 243, 243, 264, 264, 286, 286, 292, 292, 294, 294, 318, 318, 337, 337]}}, "density_of_states": {"bin_width_cm-1": 20, "percent_of_modes": [1, 9, 10, 7, 7, 7, 4, 7, 8, 9, 5, 4, 3, 3, 7, 5, 3, 0]}, "mean_frequency_cm-1": 157, "mean_frequency_by_element_cm-1": {"Bi": 67, "In": 123, "S": 208}, "debye_temperature_of_the_mean_frequency_K": 302, "widest_gap_cm-1": 12, "branch_groups": [{"branches": 58, "range_cm-1": [0, 319], "kinetic_energy_percent": {"S": 59, "Bi": 31}}, {"branches": 2, "range_cm-1": [331, 348], "kinetic_energy_percent": {"S": 81, "In": 19}}], "zero_point_energy_meV_per_atom": 29.3, "vibrational_free_energy_meV_per_atom": {"50 K": 28, "100 K": 22, "200 K": -2, "298 K": -37, "600 K": -186, "1000 K": -443}, "vibrational_entropy_J_per_K_mol_atoms": {"50 K": 7.0, "100 K": 15.8, "200 K": 29.3, "298 K": 38.4, "600 K": 55.3, "1000 K": 67.9}, "isochoric_heat_capacity_J_per_K_mol_atoms": {"50 K": 9.3, "100 K": 16.4, "200 K": 21.9, "298 K": 23.4, "600 K": 24.6, "1000 K": 24.8}, "isochoric_specific_heat_at_298_K_J_per_g_K": 0.251, "mean_on_site_force_constant_N_per_m": {"Bi": 77, "In": 160, "S": 92}, "rms_displacement_along_one_axis_at_298_K_Å": {"Bi": 0.143, "In": 0.119, "S": 0.112}, "rms_displacement_along_one_axis_at_0_K_Å": {"Bi": 0.041, "In": 0.043, "S": 0.056}, "rms_displacement_by_axis_at_298_K_Å": {"Bi": {"a": 0.154, "b": 0.148, "c": 0.125}, "In": {"a": 0.139, "b": 0.121, "c": 0.094}, "S": {"a": 0.117, "b": 0.111, "c": 0.108}}}, "structure": {"cell": {"a": 11.064, "b": 13.673, "c": 6.662}, "sites": [["Bi", "4a", 0, 0.0997, 0], ["Bi", "8b", 0.1879, 0.3968, 0.0693], ["In", "4a", 0, 0.3024, 0.6058], ["S", "4a", 0, 0.2775, 0.2459], ["S", "4a", 0, 0.4632, 0.7747], ["S", "8b", 0.1617, 0.03, 0.2828], ["S", "8b", 0.1707, 0.2299, 0.7981]], "relaxed_in": "r²SCAN+rVV10", "starting_structure": "a calculated one from the Alexandria database"}, "ground_state": {"method": "r²SCAN+rVV10", "program": "dft", "energy_above_hull_meV_per_atom": 61, "magnetic_order": "none"}, "notes_on_the_results": {"notes": ["The zone's boundary is listed only where a wave doubles the cell. The softest mode there has 91% of its kinetic energy on Bi. Bi moves furthest."]}, "run_times": {"this_property": ["r²SCAN+rVV10 single point, 146 runs: from 13 s (20 atoms, 64 k-points) to 77 s (40 atoms, 32 k-points) on 16 vCPUs (AMD EPYC), summing to 1.9 h.", "r²SCAN DFPT permittivity and Born charges with their ground state (20 atoms, 32 k-points, further k-points of its own for the field's response): 59 s on 16 vCPUs (AMD EPYC).", "phonopy, phonon spectrum and thermal properties from given force constants (20 atoms): 4 s on 4 vCPUs (AMD EPYC).", "phonopy, phonon density of states from given force constants (20 atoms): 2 s on 4 vCPUs (AMD EPYC).", "phonopy, phonon dispersion from given force constants (20 atoms): 2 s on 4 vCPUs (AMD EPYC).", "Together these used 31 vCPU-hours."]}}